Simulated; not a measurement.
{"formula": "Cu2MgSnS4", "space_group": "I-42m", "property": "point defect", "of": {"defect": "V on Sn's site"}, "method": {"name": "r²SCAN supercell at one k-point, searched from several starting structures in PBEsol, corrected for its size, and set against HSE06's band edges", "program": "VASP 6.6.1, with our DFT code for the band edges and the permittivity, and pydefect 0.10.1 for the correction", "known_error": "Twenty-nine levels of Ti to Cu, nearly all in tetrahedral semiconductors, were 0.2 eV from measured ones on average, but both in gaps of over 3.5 eV were 0.8 too high; formation energies were 0.5 eV off for Schottky and Frenkel pairs, nearly all in halides, and a like calculation of neutral oxygen vacancies was 0.8 eV off."}, "notes": ["Charges from +1 to −1 were calculated, in a supercell of 48 atoms whose images lie 10.3 Å apart. There, at one mean-value k-point, away from Γ, VASP relaxed 14 defect structures with PBEsol, and then, with r²SCAN, the best at each charge that the defect held. A relaxation stops, often at its first step in the second functional, once it is predicted to gain under 4 meV more in the first or 8 meV in the second, and that gain is counted. One that runs out of steps may have up to 50 meV left. The size correction (after Kumagai and Oba) uses a static permittivity of 9.9 to 10.2 by axis.", "Where V has a partly filled d or f shell, its levels are less sure, since r²SCAN misplaces such a shell.", "The remaining notes are on the crystal's structure and ground state.", "r²SCAN puts Cu's and Ag's filled d levels too high, so such a compound's gap is typically 0.6 to 1.1 eV too narrow, and can close."], "caution": "Some of these results are doubtful; see the notes after them.", "values": {"host_band_gap_eV": 1.48, "stable_charges": [1, 0, -1], "transition_levels": [{"charges": "+1/0", "above_valence_band_eV": 0.49, "below_conduction_band_eV": 0.98}, {"charges": "0/-1", "above_valence_band_eV": 1.14, "below_conduction_band_eV": 0.34}], "formation_energy_with_fermi_level_at_valence_band_top_eV": {"+1": 0.51, "0": 1.0, "-1": 2.15}, "formation_energy_with_fermi_level_in_mid_gap_eV": 1.0, "growth_for_these_energies": {"favours_the_defect": "most", "chemical_potentials_from_elements_at_0_K_eV": {"V": -2.4, "Sn": -0.14}, "in_equilibrium_with": ["the phases into which the crystal would decompose, in its place", "solid Cu₃SnS₄ from Alexandria", "solid Cu₃VS₄ from the Materials Project"]}, "unpaired_electrons": {"+1": 0, "0": 1, "-1": 2}, "capture_of_a_carrier": {"charge_before": 1, "captures": "electron", "zero_phonon_line_eV": 0.98, "relaxation_energy_eV": 0.16, "mean_phonon_energy_meV": 41, "huang_rhys_factor": 3.9, "classical_barrier_to_nonradiative_capture_eV": 1.09, "emission_peak_if_radiative_eV": 0.83, "emission_width_at_300_K_eV": 0.23}}, "structure": {"cell": {"a": 5.523, "c": 10.813}, "sites": [["Cu", "4d", 0, 0.5, 0.25], ["Mg", "2a", 0, 0, 0], ["Sn", "2b", 0, 0, 0.5], ["S", "8i", 0.2484, 0.2484, 0.3641]], "relaxed_in": "r²SCAN", "starting_structure": "a calculated one, made by putting other elements into a structure from the Materials Project or the Crystallography Open Database and relaxing it with the learned potential PET-OMat"}, "ground_state": {"method": "r²SCAN", "program": "our DFT code", "energy_above_hull_meV_per_atom": 19, "magnetic_order": "none"}, "notes_on_the_results": {"notes": ["Aligned by the mean electrostatic potential, HSE06's valence-band top lies 0.73 eV below r²SCAN's, and its conduction-band bottom 0.11 eV above r²SCAN's, whose gap is 0.64 eV with the supercell's settings. These values leave out spin–orbit coupling, which narrows the ground state's gap by 0.03 eV. Unless it is said below, a deep level stays put while those edges move, so its depth changes by that edge's shift.", "At a charge of +1, it has 4 S at 2.23 Å, where Sn had 4 S at 2.43 Å. At a charge of 0, with one unpaired electron and 72% of the atoms' spin on one V, it has 4 S at 2.28 Å, where Sn had 4 S at 2.43 Å. At a charge of −1, with two unpaired electrons and 92% of the atoms' spin on one V, it has 4 S at 2.34 Å, where Sn had 4 S at 2.43 Å.", "These energies put the crystal 19 meV per atom above its competing phases of other formulas, which is within the functional's error, so it is taken as level with them, which narrows the chemical potentials' range or fixes them.", "At a charge of +1 the defect can capture an electron from the conduction-band bottom, which frees 0.98 eV. The atoms then move, by 1.0 amu^½ Å in mass-weighted distance, and give 0.16 eV to phonons, so the emission peaks at 0.83 eV. Of that relaxation, 0.06 eV is the correction for the cell's size, mostly for the ions' polarisation beyond it. The motion and its forces are only those within the cell. By the forces that set off that motion, the phonons' mean energy is 41 meV, and so the Huang–Rhys factor is 3.9. That makes the band 0.19 eV wide at half its height in the cold, and 0.23 eV at 300 K. The two states' parabolas cross 1.1 eV up, which is the classical barrier to capture without light. Any error in HSE06's gap passes into these energies. Stiff modes rule the phonons' mean energy, so the Huang–Rhys factor is a lower bound. This isn't the light of a transition within V's own d or f shells, which wasn't calculated. In our tests in GaN, this method's emission peaks were 0.15 to 0.9 eV too low.", "The level (+1/0) lies inside r²SCAN's own valence band, and would leave the gap if it moved with that edge to HSE06's. Only the nearest neighbours are listed, so longer bonds may be left out."]}, "run_times": {"this_property": ["Our DFT code, HSE06 single point with band energies (8 atoms, 5×5×5 k-mesh, bands at 1 k-point): 47 s on 16 vCPUs (AMD EPYC).", "Our DFT code, r²SCAN single point with band energies (8 atoms, 147 k-points, bands at 4 k-points): 9 s on 4 vCPUs (AMD EPYC).", "Our DFT code, r²SCAN DFPT Γ-point phonons, permittivity and Born charges with their ground state (8 atoms, 245 k-points, 980-point k-mesh for the density and further k-points of its own for the field's response): 80 s on 16 vCPUs (AMD EPYC).", "pydefect, finite-size charge corrections, 14 runs: 1 to 3 s each on 4 vCPUs (Intel Xeon), summing to 27 s.", "Its runs, timed or not, include those on the perfect crystal, and any on an element, but not those behind its hull of competing phases."]}}